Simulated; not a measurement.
{"formula": "RbTlGa2I4", "space_group": "P2/m", "property": "electric field gradients and quadrupole couplings", "method": {"name": "r²SCAN+rVV10", "program": "dft", "known_error": "In our tests on 74 crystals, 83 quadrupole couplings of various elements lay typically 10% from the measured ones, and within 25% four times in five, though small ones can be far off."}, "notes": ["The gradients are for atoms at rest. Vzz is the tensor's principal value of largest size. A coupling is the size of eQVzz/h, for the isotope's tabulated quadrupole moment Q (Stone, IAEA, INDC(NDS)-0833, 2021). A site's number counts its element's sites in the structure's order.", "Spin–orbit coupling is left out, which can move the gradients at and beside Tl and I. In our tests it moved some heavy elements' by next to nothing, and Bi's in Bi₂Se₃ by over half.", "We haven't compared a gradient at Tl with measurement, so the known error doesn't cover it.", "The remaining notes are on the crystal's structure and ground state.", "Without spin–orbit coupling, the gap in r²SCAN+rVV10 of a halide of Tl or Pb is typically about 10% too narrow.", "With spin–orbit coupling a gap in r²SCAN+rVV10 is usually too narrow, so it needn't be nearer the real one than the gap without."], "structure": {"cell": {"a": 8.306, "b": 4.793, "c": 8.451, "beta": 109.08}, "sites": [["Rb", "1a", 0, 0, 0], ["Tl", "1e", 0.5, 0.5, 0], ["Ga", "1f", 0, 0.5, 0.5], ["Ga", "1g", 0.5, 0, 0.5], ["I", "2m", 0.2468, 0, 0.7277], ["I", "2n", 0.2629, 0.5, 0.2762]], "relaxed_in": "r²SCAN+rVV10", "starting_structure": "a calculated one from the Alexandria database"}, "values": {"sites": {"Rb": {"Vzz_1e21_V_per_m2": -1.36, "asymmetry": 0.34, "isotope": "87Rb", "quadrupole_coupling_size_MHz": 4.39, "highest_NQR_line_MHz": 2.24}, "Tl": {"Vzz_1e21_V_per_m2": -2.69, "asymmetry": 0.19}, "Ga1": {"Vzz_1e21_V_per_m2": 0.39, "asymmetry": 0.6, "isotope": "69Ga", "quadrupole_coupling_size_MHz": 1.63, "highest_NQR_line_MHz": 0.861}, "Ga2": {"Vzz_1e21_V_per_m2": 0.31, "asymmetry": 0.69, "isotope": "69Ga", "quadrupole_coupling_size_MHz": 1.3, "highest_NQR_line_MHz": 0.699}, "I1": {"Vzz_1e21_V_per_m2": -5.93, "asymmetry": 0.11, "Vzz_axis": "along its bonds to Ga and Rb", "isotope": "127I", "quadrupole_coupling_size_MHz": 98.6, "highest_NQR_line_MHz": 29.5}, "I2": {"Vzz_1e21_V_per_m2": 5.94, "asymmetry": 0.08, "Vzz_axis": "along its bonds to Ga and Tl", "isotope": "127I", "quadrupole_coupling_size_MHz": 98.8, "highest_NQR_line_MHz": 29.6}}}, "ground_state": {"method": "r²SCAN+rVV10", "program": "dft", "energy_above_hull_meV_per_atom": 126, "magnetic_order": "none"}, "notes_on_the_results": {"notes": ["By Löwdin's projections, I1's p orbital along the axis of Vzz holds 1.80 electrons, and the two across it 1.73 each on average; I2's p orbital along the axis of Vzz holds 1.74 electrons, and the two across it 1.81 each on average. These counts move charge from anions to cations, so they compare only between sites with like neighbours, and to about 0.03 electron. In our tests an imbalance of under 0.2 electron followed the gradient poorly."]}, "run_times": {"this_property": ["r²SCAN+rVV10 single point with electric field gradients (8 atoms, 120 k-points): 37 s on 4 vCPUs (Intel Xeon).", "r²SCAN+rVV10 single point (8 atoms, 120 k-points): 43 s on 4 vCPUs (Intel Xeon).", "Together these used 5.3 vCPU-minutes."]}}